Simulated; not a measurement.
{"formula": "CsAgCrCl6", "space_group": "C2", "property": "electric field gradients and quadrupole couplings", "method": {"name": "r²SCAN+U+rVV10 (U = 1 eV on Cr)", "program": "dft", "known_error": "In our tests on 74 crystals, none a known magnet or with a U, 83 quadrupole couplings lay typically 10% from the measured ones, but small ones can be far off, and in four salts with nearly degenerate d orbitals Fe's Mössbauer splittings were mostly 1.6 to 3 times too large."}, "notes": ["The gradients are for atoms at rest. Vzz is the tensor's principal value of largest size. A coupling is the size of eQVzz/h, for the isotope's tabulated quadrupole moment Q (Stone, IAEA, INDC(NDS)-0833, 2021). A site's number counts its element's sites in the structure's order.", "The gradients are those of the magnetic state, whose order, uneven filling of the orbitals or slight distortion can give a site a gradient or an asymmetry that the structure's symmetry forbids. Where it makes a site's atoms differ, the largest is given. An NQR line leaves out the hyperfine field of that order, which would split it.", "The remaining notes are on the crystal's structure and ground state.", "r²SCAN+U+rVV10 can choose the wrong magnetic order, or give one to a crystal that really has none."], "caution": "The crystal's structure or ground state is in some doubt; see the notes after the results.", "values": {"sites": {"Cs": {"Vzz_1e21_V_per_m2": -7.55, "asymmetry": 0.01, "isotope": "133Cs", "quadrupole_coupling_size_MHz": 0.626, "highest_NQR_line_MHz": 0.134}, "Ag": {"Vzz_1e21_V_per_m2": -11.1, "asymmetry": 0.18}, "Cr": {"Vzz_1e21_V_per_m2": 1.37, "asymmetry": 0.07, "isotope": "53Cr", "quadrupole_coupling_size_MHz": 4.96, "highest_NQR_line_MHz": 2.48}, "Cl1": {"Vzz_1e21_V_per_m2": -13.1, "asymmetry": 0.44, "Vzz_axis": "at 90° to its shortest bond (to Cr)", "isotope": "35Cl", "quadrupole_coupling_size_MHz": 25.9, "highest_NQR_line_MHz": 13.3}, "Cl2": {"Vzz_1e21_V_per_m2": 12.2, "asymmetry": 0.2, "Vzz_axis": "towards a neighbouring Cr", "isotope": "35Cl", "quadrupole_coupling_size_MHz": 24.0, "highest_NQR_line_MHz": 12.1}, "Cl3": {"Vzz_1e21_V_per_m2": -14.1, "asymmetry": 0.55, "Vzz_axis": "at 88° to its shortest bond (to Cr)", "isotope": "35Cl", "quadrupole_coupling_size_MHz": 27.9, "highest_NQR_line_MHz": 14.7}}}, "structure": {"cell": {"a": 6.648, "b": 10.768, "c": 7.695, "beta": 92.21}, "sites": [["Cs", "2a", 0, 0, 0], ["Ag", "2b", 0, 0.6877, 0.5], ["Cr", "2b", 0, 0.3504, 0.5], ["Cl", "4c", 0.1264, 0.5138, 0.6843], ["Cl", "4c", 0.1436, 0.2097, 0.6949], ["Cl", "4c", 0.2011, 0.8495, 0.6581]], "relaxed_in": "r²SCAN+U+rVV10 (U = 1 eV on Cr)", "starting_structure": "a calculated one from the Alexandria database"}, "ground_state": {"method": "r²SCAN+U+rVV10", "program": "dft", "energy_above_hull_meV_per_atom": 91, "magnetic_order": "antiferromagnetic"}, "notes_on_the_results": {"notes": ["By Löwdin's projections, Cl1's p orbital along the axis of Vzz holds 1.95 electrons, and the two across it 1.74 each on average; Cl2's p orbital along the axis of Vzz holds 1.69 electrons, and the two across it 1.91 each on average; Cl3's p orbital along the axis of Vzz holds 1.95 electrons, and the two across it 1.73 each on average. These counts move charge from anions to cations, so they compare only between sites with like neighbours, and to about 0.03 electron. In our tests such counts followed large changes of a gradient, but not always those of about 10%.", "The remaining notes are on the crystal's structure and ground state.", "The crystal has moments on Ag, which has no U, and in our tests on such compounds the gap in r²SCAN+U+rVV10 was typically a third of HSE06's."]}, "run_times": {"this_property": ["r²SCAN+U+rVV10 single point with electric field gradients (18 atoms, 80 k-points, spin-polarised): 77 s on 16 vCPUs (Intel Xeon).", "r²SCAN+U+rVV10 single point (18 atoms, 80 k-points, spin-polarised): 2.3 min on 16 vCPUs (Intel Xeon).", "Together these used 58 vCPU-minutes."]}}